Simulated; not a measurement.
{"formula": "K2BeTe2", "space_group": "Ibam", "property": "spin–orbit splittings at the band edges", "method": {"name": "r²SCAN with spin–orbit coupling", "program": "dft", "known_error": "In our tests on 11 semiconductors with no atom heavier than tellurium, r²SCAN's split-off energies were typically 5% under the measured ones (in Carrier and Wei, arXiv:cond-mat/0403409), while its gaps are usually too narrow, and its spin splittings have had only one test against measurement (Sakano et al., arXiv:1205.3005)."}, "notes": ["The bands, and so the gap, were made self-consistent with spin–orbit coupling, with no atom moved.", "The crystal has an inversion, which with time reversal keeps every level twofold, so no band's spins are split.", "Coordinates of k are in the reciprocal axes of the conventional cell.", "The remaining notes are on the crystal's structure and ground state.", "The gap in r²SCAN+rVV10 is typically 20 to 30% too narrow, by our tests.", "With spin–orbit coupling a gap in r²SCAN+rVV10 is usually too narrow, so it needn't be nearer the real one than the gap without."], "structure": {"cell": {"a": 7.119, "b": 13.76, "c": 6.598}, "sites": [["K", "8j", 0.1781, 0.3574, 0], ["Be", "4a", 0, 0, 0.25], ["Te", "8j", 0.1811, 0.1011, 0]], "relaxed_in": "r²SCAN+rVV10", "starting_structure": "a calculated one, made by putting other elements into a structure from the Materials Project or the Crystallography Open Database and relaxing it with the learned potential PET-OMat"}, "values": {"r²SCAN_gap_without_the_coupling_eV": 2.92, "r²SCAN_gap_with_the_coupling_eV": 2.76, "valence_top_at": "near k = (0, 0, 0.15)", "conduction_bottom_at": "near k = (0, 1, 0.31)", "valence_spin_splitting_meV": 0, "valence_spin_splitting_coefficient_α_eV_Å": 0, "conduction_spin_splitting_meV": 0, "conduction_spin_splitting_coefficient_α_eV_Å": 0}, "ground_state": {"method": "r²SCAN+rVV10", "program": "dft", "energy_above_hull_meV_per_atom": 0, "magnetic_order": "none"}, "notes_on_the_results": {"notes": ["Without the coupling, the valence edge at the zone-boundary point k = (0, 1, 0) has three levels within 293 meV. With it, the second pair of levels there lies 64 meV lower than the first, and the third 433 meV lower. The closest fit to one threefold level has a split-off energy of 355 meV. That doesn't count as a value, since the fit misses one of the levels by 84 meV.", "Without the coupling, the conduction edge isn't a threefold level that lies clear of the other bands, so it gets no split-off energy."]}, "run_times": {"this_property": ["r²SCAN single point, 2 runs (10 atoms): 10 s (32 k-points) and 17 s (128 k-points) on 4 vCPUs (Intel Xeon).", "r²SCAN single point with band energies, 3 runs (10 atoms, 32 k-points): from 16 s (bands at 18 k-points) to 29 s (bands at 61 k-points) on 4 vCPUs (Intel Xeon), summing to 64 s.", "r²SCAN+SOC single point with band energies (10 atoms, 32 k-points, with a search for the band edges over many further k-points): 7 s on 16 vCPUs (AMD EPYC).", "Together these used 7.9 vCPU-minutes."]}}